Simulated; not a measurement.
{"formula": "CrTi3Se8", "space_group": "R-3m", "property": "Bader charges", "method": {"name": "r²SCAN+rVV10, with Bader's analysis of the density", "program": "our DFT code", "known_error": "In our tests on over 100 crystals, our DFT code's and VASP's mean charges of an element differed by 0.01 e in the median, and by about 0.3 e at most, in perchlorates, where our DFT code's match a calculation with all the electrons."}, "notes": ["A Bader charge is not an oxidation state: in a salt it's usually smaller, and in an alloy it also counts how the atoms share the space.", "Our own script averages the atoms' charges, and gives any maximum of the density on a bond between two like atoms of a non-metal or metalloid to those atoms.", "Electrons between the atoms, as in an electride, count as an atom's unless the density has a maximum there.", "The remaining notes are on the crystal's structure and ground state.", "Without a U, r²SCAN+rVV10 can turn an insulating sulfide or selenide with moments into a metal, as r²SCAN did GaV₄S₈ in our tests, though most such metals had no gap in HSE06 either.", "r²SCAN+rVV10 can give a metal moments that are too large, or that the real one lacks, and can choose the wrong order."], "structure": {"cell": {"a": 7.008, "c": 18.793}, "sites": [["Cr", "3a", 0, 0, 0], ["Ti", "9e", 0.5, 0, 0], ["Se", "6c", 0, 0, 0.2512], ["Se", "18h", 0.1653, 0.8347, 0.0812]], "relaxed_in": "r²SCAN+rVV10", "starting_structure": "a calculated one from the Alexandria database"}, "values": {"mean_charges_e": {"Cr": 1.22, "Ti": 1.7, "Se": -0.79}, "mean_basin_volumes_Å3": {"Cr": 10.3, "Ti": 9.4, "Se": 28.5}}, "ground_state": {"method": "r²SCAN+rVV10", "program": "our DFT code", "energy_above_hull_meV_per_atom": 20, "magnetic_order": "antiferromagnetic"}, "notes_on_the_results": {"notes": ["The remaining notes are on the crystal's structure and ground state.", "The crystal's relaxation began in space group C2/m with 12 atoms in the primitive cell, and ended within 0.03 Å of the higher symmetry of space group R-3m."]}, "run_times": {"this_property": ["Our DFT code, r²SCAN+rVV10 single point with Bader charges (24 atoms, 192 k-points, spin-polarised): 3.0 min on 16 vCPUs (AMD EPYC)."]}}